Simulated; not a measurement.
{"formula": "GaAl3As4", "space_group": "P-43m", "property": "shifts of the vibrations at Γ with pressure", "method": {"name": "harmonic modes at Γ, from force constants by perturbation theory in r²SCAN, in cells with 2% less and more volume, with the shape and atoms relaxed", "program": "The DFT code, with our own scripts for the modes and their slopes", "known_error": "In our tests on 14 insulators without moments, half of 62 measured slopes, all under 10 cm⁻¹ per GPa, were met within 0.4, and nine in ten within 1.1."}, "notes": ["A Grüneisen parameter is −d ln ν/d ln V, and a slope is that times the frequency over the bulk modulus, both at zero pressure and 0 K.", "In our tests, two codes' Grüneisen parameters differed by up to 0.15 for lines above 170 cm⁻¹, and mostly by up to 0.4 for those from 90 to 150, and none under 90 was compared. For a line near 90 cm⁻¹ that pressure softens fast, they were −5.9 and −4.4.", "Polar modes are taken at their transverse frequencies.", "The remaining notes are on the crystal's structure and ground state.", "The gap in r²SCAN is typically 20 to 30% too narrow, by our tests."], "values": {"highest_mode_slope_cm-1_per_GPa": 5.2, "highest_mode_gruneisen_parameter": 1.03, "least_gruneisen_parameter_of_modes_from_50_cm-1": -1.2, "modes": [{"frequency_cm-1": 93, "symmetry": "T2", "allowed_in": "Raman and infrared", "gruneisen_parameter": -1.2, "slope_cm-1_per_GPa": -1.5, "kinetic_energy_and_motion": "As 57%, Ga 29%"}, {"frequency_cm-1": 108, "symmetry": "T1", "allowed_in": "neither Raman nor infrared", "gruneisen_parameter": -1.1, "slope_cm-1_per_GPa": -1.6, "kinetic_energy_and_motion": "As 73%, Al 27%"}, {"frequency_cm-1": 214, "symmetry": "A1", "allowed_in": "Raman", "gruneisen_parameter": 1.2, "slope_cm-1_per_GPa": 3.4, "kinetic_energy_and_motion": "As 100%"}, {"frequency_cm-1": 220, "symmetry": "E", "allowed_in": "Raman", "gruneisen_parameter": 1.1, "slope_cm-1_per_GPa": 3.2, "kinetic_energy_and_motion": "As 100%"}, {"frequency_cm-1": 243, "symmetry": "T2", "allowed_in": "Raman and infrared", "gruneisen_parameter": 1.54, "slope_cm-1_per_GPa": 5.0, "kinetic_energy_and_motion": "Ga 53%, As 46%; stretches Ga–As"}, {"frequency_cm-1": 331, "symmetry": "T1", "allowed_in": "neither Raman nor infrared", "gruneisen_parameter": 1.67, "slope_cm-1_per_GPa": 7.4, "kinetic_energy_and_motion": "Al 73%, As 27%; stretches Al–As"}, {"frequency_cm-1": 354, "symmetry": "T2", "allowed_in": "Raman and infrared", "gruneisen_parameter": 1.29, "slope_cm-1_per_GPa": 6.1, "kinetic_energy_and_motion": "Al 74%, As 26%; stretches Al–As"}, {"frequency_cm-1": 380, "symmetry": "T2", "allowed_in": "Raman and infrared", "gruneisen_parameter": 1.03, "slope_cm-1_per_GPa": 5.2, "kinetic_energy_and_motion": "Al 94%; stretches Al–As"}], "bulk_modulus_GPa": 75}, "structure": {"cell": {"a": 5.677}, "sites": [["Ga", "1a", 0, 0, 0], ["Al", "3c", 0, 0.5, 0.5], ["As", "4e", 0.2504, 0.2504, 0.2504]], "relaxed_in": "r²SCAN", "starting_structure": "an ordered model of a disordered alloy, made by putting other elements into a structure from the Materials Project or the Crystallography Open Database and relaxing it with the learned potential PET-OMat"}, "ground_state": {"method": "r²SCAN", "program": "dft", "energy_above_hull_meV_per_atom": 3, "magnetic_order": "none"}, "notes_on_the_results": {"notes": ["A separate calculation of its harmonic spectrum, by frozen waves, found no imaginary mode at its own wavevectors."]}, "run_times": {"this_property": ["r²SCAN relaxation in a fixed cell, 3 runs (8 atoms, 256 k-points): from 9 s (1 step) to 13 s (2 steps) on 4 vCPUs (AMD EPYC), summing to 32 s.", "r²SCAN DFPT Γ-point phonons with their ground state, 3 runs (8 atoms, 5×5×5 k-mesh): 14 s each on 16 vCPUs (AMD EPYC), summing to 42 s.", "Together these used 13 vCPU-minutes."]}}